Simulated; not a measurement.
{"formula": "Pd2CuAu3", "space_group": "Cmmm", "property": "plasma frequency and Fermi velocity", "method": {"name": "r²SCAN", "program": "The DFT code and BoltzTraP2 26.3.1", "known_error": "In our tests on 28 metals, its plasma frequencies missed the measured ones by 13% in the median and were mostly too high, most of all in the magnets Fe and FeSn, at 1.7 and 2.6 times the measured."}, "notes": ["BoltzTraP2 interpolated the bands from 3312 irreducible k-points. The sums over the Fermi surface are at 300 K, without spin–orbit coupling. The plasma frequency is Drude's, unscreened. All electrons are taken to have one mean free path λ, which isn't calculated. Correlations that make electrons heavier are left out."], "values": {"plasma_frequency_eV": 6.05, "rms_fermi_velocity_1e5_m_per_s": 7.5, "resistivity_times_mean_free_path_1e-16_ohm_m2": 11.0, "lowest_plasma_frequency_eV": 5.48, "highest_plasma_frequency_eV": 6.41, "resistivity_times_mean_free_path_along_best_axis_1e-16_ohm_m2": 10.0, "resistivity_times_mean_free_path_along_worst_axis_1e-16_ohm_m2": 13.7}, "structure": {"cell": {"a": 4.047, "b": 12.139, "c": 7.644}, "sites": [["Pd", "2a", 0, 0, 0], ["Pd", "2d", 0, 0, 0.5], ["Pd", "4i", 0, 0.3329, 0], ["Cu", "4j", 0, 0.3354, 0.5], ["Au", "4l", 0, 0.5, 0.2542], ["Au", "8n", 0, 0.1692, 0.2613]], "relaxed_in": "r²SCAN", "starting_structure": "a calculated one from the Alexandria database"}, "ground_state": {"method": "r²SCAN", "program": "dft", "energy_above_hull_meV_per_atom": 20, "magnetic_order": "none"}, "notes_on_the_results": {"notes": ["The plasma frequency is 6.41 eV along a, 6.22 along b and 5.48 along c, with a root mean square of 6.05. On their own k-mesh, these sums have 0.39 states per eV and atom at the Fermi level.", "The resistivity times λ is 10.0 × 10⁻¹⁶ Ω m² along b, 10.0 along a and 13.7 along c, with a harmonic mean of 11.0."]}, "run_times": {"this_property": ["r²SCAN single point with band energies, 13 runs (12 atoms, 240 k-points): from 15 s (bands at 320 k-points) to 73 s (bands at 828 k-points) on 16 vCPUs, summing to 7.8 min.", "BoltzTraP2, band interpolation and Boltzmann transport, 4 runs (12 atoms, 7 bands): from 13 s (81 irreducible k-points) to 30 s (1,254 irreducible k-points) on 4 vCPUs (AMD EPYC), summing to 78 s.", "BoltzTraP2, band interpolation and Boltzmann transport (12 atoms, 7 bands, 3,312 irreducible k-points): 35 s on 32 vCPUs (AMD EPYC).", "Together these used 2.5 vCPU-hours."]}}